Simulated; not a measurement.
{"formula": "Nb12PdAl3", "space_group": "Pmmm", "property": "orbital make-up of the electronic states", "method": {"name": "r²SCAN, with Löwdin's projections of the states", "program": "our DFT code", "known_error": "In our tests on 61 crystals, our DFT code and VASP agreed within 0.05 eV on a centre and 1 point on a share nine times in ten, but another choice of orbitals often changes a share by 10 to 60% of itself, and typically moves a centre by 0.1 eV, or by 0.3 for an early metal's d and 0.7 for a metal's p."}, "notes": ["Our DFT code projects the states on free atoms' orbitals, made orthogonal by Löwdin's method, and our own script averages over energy, so counts and shares are approximate.", "A shell's centre is the mean energy of the middle 80% of its filled states, over all its element's atoms, and its marks are the means around their 10% and 90% points. Its count includes its share of the bonds, so a formally empty shell has one too.", "Energies are from the Fermi level, and states are counted down to −12 eV, or −17 for Nb 4d and Al 3p. A shell may have gaps between its marks, so its centre is a mean and needn't be a level. Weight in a distant band can pull a mark far out, and the centre too.", "Densities of states are of both spins, and are converged to about 5%, except beside narrow peaks and in dips. Those at the Fermi level are averaged over about 0.1 eV, so beside a steep edge they take in its tail.", "The rest of the states lies in shells that aren't named, such as most elements' outer s, or in no orbital, as between the atoms. Most metals' empty p shells aren't projected on, so their neighbours' counts and shares take in part of that weight."], "structure": {"cell": {"a": 5.163, "b": 5.192, "c": 10.375}, "sites": [["Nb", "2m", 0, 0.2523, 0], ["Nb", "2n", 0, 0.2449, 0.5], ["Nb", "2s", 0.5, 0, 0.1203], ["Nb", "2s", 0.5, 0, 0.3713], ["Nb", "4x", 0.2484, 0.5, 0.2495], ["Pd", "1f", 0.5, 0.5, 0], ["Al", "1h", 0.5, 0.5, 0.5], ["Al", "2q", 0, 0, 0.2516]], "relaxed_in": "r²SCAN", "starting_structure": "a calculated one from the Alexandria database"}, "values": {"filled_shells": {"Nb 4d": {"electrons_per_atom": 4.3, "centre_eV": -1.93, "lower_mark_eV": -4.1, "upper_mark_eV": -0.4}, "Pd 4d": {"electrons_per_atom": 9.0, "centre_eV": -4.2, "lower_mark_eV": -4.7, "upper_mark_eV": -2.4}, "Al 3p": {"electrons_per_atom": 2.2, "centre_eV": -2.55, "lower_mark_eV": -4.3, "upper_mark_eV": -0.8}}, "states_at_the_fermi_level_per_eV_per_atom": 1.21, "mean_states_per_eV_per_atom_in_ranges_from_the_fermi_level": {"−1.5 to 0 eV": 0.96, "−0.3 to 0 eV": 0.96, "0 to 0.3 eV": 1.32, "0 to 1.5 eV": 0.68}, "shares_at_the_fermi_level_percent": {"Nb 4d": 83, "Al 3p": 5, "Pd 4d": 2, "the rest": 10}, "states_at_the_fermi_level_per_eV_per_atom_of_its_element": {"Nb 4d": 1.33, "Pd 4d": 0.44, "Al 3p": 0.35}}, "ground_state": {"method": "r²SCAN", "program": "our DFT code", "energy_above_hull_meV_per_atom": 30, "magnetic_order": "none"}, "notes_on_the_results": {"notes": ["Within 1.5 eV of the Fermi level the density of states, per eV and atom and averaged over about 0.1 eV, is highest (1.37) at +0.15 eV. It stays above half of that from −0.62 to +0.53 eV. Within 1.5 eV of the Fermi level it is lowest (0.40) at +0.95 eV."]}, "run_times": {"this_property": ["Our DFT code, r²SCAN single point with density of states (16 atoms, 196 k-points, 1,183-point k-mesh for the density of states): 80 s on 16 vCPUs (Intel Xeon)."]}}